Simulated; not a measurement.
{"formula": "CaGa2P2", "space_group": "P6_3/mmc", "property": "point defect", "of": {"defect": "C on P's site"}, "method": {"name": "r²SCAN supercell at one k-point, searched from several starting structures in PBEsol, corrected for its size, and set against HSE06's band edges", "program": "VASP 6.6.1, with our DFT code for the band edges and the permittivity, and pydefect 0.10.1 for the correction", "known_error": "Twenty-four acceptors' levels were 0.26 eV from measured ones on average, and mostly too deep; formation energies were 0.5 eV off for Schottky and Frenkel pairs, nearly all in halides, and a like calculation of neutral oxygen vacancies was 0.8 eV off."}, "notes": ["Charges from +1 to −1 were calculated, in a supercell of 70 atoms whose images lie 10.2 Å apart. There, at one mean-value k-point, away from Γ, VASP relaxed eight defect structures with PBEsol, and then, with r²SCAN, the best at each charge that the defect held. A relaxation stops, often at its first step in the second functional, once it is predicted to gain under 4 meV more in the first or 8 meV in the second, and that gain is counted. One that runs out of steps may have up to 50 meV left. The size correction (after Kumagai and Oba) uses a static permittivity of 15.1 to 18.1 by axis.", "Only the nearest neighbours are listed, so longer bonds may be left out."], "caution": "Some of these results are doubtful; see the notes after them.", "structure": {"cell": {"a": 3.84, "c": 16.398}, "sites": [["Ca", "2a", 0, 0, 0], ["Ga", "4f", "1/3", "2/3", 0.1754], ["P", "4f", "1/3", "2/3", 0.6155]], "relaxed_in": "r²SCAN", "starting_structure": "a calculated one from the Materials Project"}, "values": {"host_band_gap_eV": 0.76, "stable_charges": [0, -1], "transition_levels": [{"charges": "0/-1", "above_valence_band_eV": 0.01, "below_conduction_band_eV": 0.75, "kind": "shallow acceptor"}], "formation_energy_with_fermi_level_at_valence_band_top_eV": {"0": 1.31, "-1": 1.32}, "formation_energy_with_fermi_level_in_mid_gap_eV": 0.94, "growth_for_these_energies": {"favours_the_defect": "most", "chemical_potentials_from_elements_at_0_K_eV": {"C": 0.0, "P": -1.09}, "in_equilibrium_with": ["elemental C", "solid CaGa₄ from the Materials Project", "solid Ca₃GaP₃ (structure by analogy)"]}}, "ground_state": {"method": "r²SCAN", "program": "our DFT code", "energy_above_hull_meV_per_atom": 0, "magnetic_order": "none"}, "notes_on_the_results": {"notes": ["Aligned by the mean electrostatic potential, HSE06's valence-band top lies 0.16 eV below r²SCAN's, and its conduction-band bottom 0.15 eV above r²SCAN's, whose gap is 0.45 eV with the supercell's settings. Unless it is said below, a deep level stays put while those edges move, so its depth changes by that edge's shift.", "The level (0/−1) is shallow: no deeper state of its hole was found by a search that began in PBEsol, and a hydrogen-like model with a calculated band mass of 0.19 free-electron masses binds it by roughly 0.01 eV.", "At a charge of −1, it has 3 Ga at 2.11 Å and 3 Ca at 2.66 Å, where P had 3 Ga at 2.43 Å and 3 Ca at 2.92 Å.", "With the Fermi level at the valence-band top, the formation energy is 2.91 eV at a charge of +1. By these runs that charge is never stable, and in a larger cell the defect may not keep it.", "The remaining notes are on the crystal's structure and ground state.", "In r²SCAN, a gap as narrow as this crystal's is often half the real one, or less."]}, "run_times": {"this_property": ["Our DFT code, r²SCAN single point (10 atoms, 72 k-points): 7 s on 4 vCPUs (Intel Xeon Platinum 8488C).", "Our DFT code, HSE06 single point with band energies (10 atoms, 98 k-points, bands at 1 k-point): 38 s on 16 vCPUs (Intel Xeon).", "Our DFT code, r²SCAN single point with band energies (10 atoms, 128 k-points, bands at 4 k-points): 11 s on 4 vCPUs (Intel Xeon Platinum 8259CL).", "Our DFT code, r²SCAN DFPT Γ-point phonons, permittivity and Born charges with their ground state (10 atoms, 128 k-points, 784-point k-mesh for the density and further k-points of its own for the field's response): 45 s on 16 vCPUs (AMD EPYC).", "pydefect, finite-size charge corrections, 8 runs: 2 to 3 s each on 4 vCPUs, summing to 20 s.", "Its runs, timed or not, include those on the perfect crystal, and any on an element, but not those behind its hull of competing phases."]}}